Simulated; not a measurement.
{"formula": "CsScGeSe3", "space_group": "P2_1/m", "property": "orbital make-up of the electronic states", "method": {"name": "r²SCAN+rVV10, with Löwdin's projections of the states", "program": "our DFT code", "known_error": "In our tests on 61 crystals, our DFT code and VASP agreed within 0.05 eV on a centre and 1 point on a share nine times in ten, but another choice of orbitals often changes a share by 10 to 60% of itself, and typically moves a centre by 0.1 eV, or by 0.3 for an early metal's d and 0.7 for a metal's p."}, "notes": ["Our DFT code projects the states on free atoms' orbitals, made orthogonal by Löwdin's method, and our own script averages over energy, so counts and shares are approximate.", "A shell's centre is the mean energy of the middle 80% of its filled states, over all its element's atoms, and its marks are the means around their 10% and 90% points. Its count includes its share of the bonds, so a formally empty shell has one too.", "Energies are from the valence-band top, and states are counted down to −17 eV. A shell may have gaps between its marks, so its centre is a mean and needn't be a level. Weight in a distant band can pull a mark far out, and the centre too.", "The shares of the highest filled and the lowest empty state are means over any states that are degenerate with them. Those within 0.3 eV can differ, since a flatter band nearby can outweigh that state.", "The rest of the states lies in shells that aren't named, such as most elements' outer s, or in no orbital, as between the atoms. Most metals' empty p shells aren't projected on, so their neighbours' counts and shares take in part of that weight.", "The empty d shell of Cs isn't projected on, so the other atoms' shares take in part of that weight.", "The d shell of Sc is wide enough to take in part of the neighbours' states, so its weight in the filled states can be too high.", "These states are calculated without spin–orbit coupling, which would split Cs 5p and Se 4p.", "The remaining notes are on the crystal's structure and ground state.", "The gap in r²SCAN+rVV10 is typically 20 to 30% too narrow, by our tests."], "values": {"filled_shells": {"Cs 5p": {"electrons_per_atom": 6.0, "centre_eV": -8.93, "lower_mark_eV": -9.4, "upper_mark_eV": -8.5}, "Sc 3d": {"electrons_per_atom": 1.6, "centre_eV": null, "lower_mark_eV": null, "upper_mark_eV": -1.5}, "Ge 4s": {"electrons_per_atom": 1.7, "centre_eV": -7.5, "lower_mark_eV": -12.5, "upper_mark_eV": -1.2}, "Ge 4p": {"electrons_per_atom": 2.2, "centre_eV": null, "lower_mark_eV": null, "upper_mark_eV": -1.4}, "Se 4p": {"electrons_per_atom": 4.7, "centre_eV": -2.51, "lower_mark_eV": -4.5, "upper_mark_eV": -1.2}}, "shares_within_0.3_eV_of_the_valence_band_top_percent": {"Se 4p": 60, "Ge 4s": 21, "Ge 4p": 10, "Sc 3d": 5, "the rest": 4}, "shares_within_0.3_eV_of_the_conduction_band_bottom_percent": {"Ge 4p": 46, "Se 4p": 18, "Ge 4s": 13, "Sc 3d": 6, "the rest": 16}, "shares_of_the_highest_filled_state_percent": {"Se 4p": 64, "Ge 4s": 20, "Ge 4p": 10, "Sc 3d": 2, "the rest": 4}, "shares_of_the_lowest_empty_state_percent": {"Ge 4p": 46, "Se 4p": 14, "Ge 4s": 11, "Sc 3d": 5, "the rest": 23}}, "structure": {"cell": {"a": 8.997, "b": 3.91, "c": 11.1, "beta": 113.91}, "sites": [["Cs", "2e", 0.2234, 0.25, 0.2698], ["Sc", "2e", 0.626, 0.25, 0.1526], ["Ge", "2e", 0.1278, 0.25, 0.559], ["Se", "2e", 0.1396, 0.25, 0.782], ["Se", "2e", 0.5976, 0.25, 0.9046], ["Se", "2e", 0.6695, 0.25, 0.4136]], "relaxed_in": "r²SCAN+rVV10", "starting_structure": "a calculated one from the Open Quantum Materials Database"}, "ground_state": {"method": "r²SCAN+rVV10", "program": "our DFT code", "energy_above_hull_meV_per_atom": 11, "magnetic_order": "none"}, "notes_on_the_results": {"notes": ["Part of Sc 3d lies far down, among the s bands, which pull its lower mark down to −8.7 eV, and can pull its centre too, which comes out at −2.66 eV, so neither is given as a value.", "Part of Ge 4p lies far down, among the s bands, which pull its lower mark down to −12.2 eV, and can pull its centre too, which comes out at −4.35 eV, so neither is given as a value.", "The highest energy at which Cs 5p holds most of the states is −8.42 eV, with no empty range between that and the next filled states."]}, "run_times": {"this_property": ["Our DFT code, r²SCAN+rVV10 single point with density of states (12 atoms, 63 k-points, 588-point k-mesh for the density of states): 28 s on 16 vCPUs (AMD EPYC)."]}}